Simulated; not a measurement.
{"formula": "Gd2NiO4", "space_group": "I4/mmm", "property": "Raman spectrum", "method": {"name": "harmonic modes at Γ, from force constants by displacements in r²SCAN+U, and Raman tensors by perturbation theory in PBEsol, with Placzek's formula for a powder's areas at 532 nm and 300 K, off resonance", "program": "The DFT code, with our own scripts for the modes, their symmetries and their areas", "known_error": "In our tests on 11 magnets with a gap, ten of them with a U, half of 62 measured Raman lines were met within 1.2%, and nine in ten within 3.8%."}, "notes": ["Strongest means of largest area. Widths aren't calculated, and a narrow line may stand taller.", "At third order the DFT code takes a magnet only in a GGA without a U, whose gap is usually far too narrow, and the response may then be several times too large.", "Only a few kinds of bond are examined in naming a mode's motion, so it may also stretch others.", "The magnetic order has less symmetry than the atoms, and the modes are averaged over its domains, so any splitting that it causes is left out.", "Scattering by magnons is left out.", "Wavevectors q are in the reciprocal axes of the conventional cell.", "The remaining notes are on the crystal's structure and ground state.", "In our tests on oxides, the gap in r²SCAN with a U missed measured ones by 0.5 eV on average, and was about as often too wide as too narrow.", "r²SCAN+U can choose the wrong magnetic order, or give one to a crystal that really has none."], "caution": "Some of these results are doubtful; see the notes after them.", "structure": {"cell": {"a": 3.799, "c": 11.915}, "sites": [["Gd", "4e", 0, 0, 0.3645], ["Ni", "2a", 0, 0, 0], ["O", "4c", 0, 0.5, 0], ["O", "4e", 0, 0, 0.1804]], "relaxed_in": "r²SCAN+U (U = 2.4 eV on Ni)", "starting_structure": "a calculated one from the Alexandria database"}, "values": {"lines_allowed_by_symmetry": 4, "strongest_line_cm-1": null, "strongest_line_percent_of_area": null, "strongest_line_efficiency_1e-9_per_cm_per_sr": null, "total_efficiency_1e-9_per_cm_per_sr": null, "lines": [{"frequency_cm-1": 25, "symmetry": "Eg", "area_percent_of_strongest": null, "kinetic_energy_and_motion": "Gd 92%"}, {"frequency_cm-1": 232, "symmetry": "A1g", "area_percent_of_strongest": null, "kinetic_energy_and_motion": "Gd 100%"}, {"frequency_cm-1": 242, "symmetry": "Eg", "area_percent_of_strongest": null, "kinetic_energy_and_motion": "O 92%"}, {"frequency_cm-1": 518, "symmetry": "A1g", "area_percent_of_strongest": null, "kinetic_energy_and_motion": "O 100%; stretches Ni–O"}], "optical_modes_by_where_symmetry_allows_them": {"Raman": "2A1g + 2Eg", "infrared": "3A2u + 4Eu", "neither Raman nor infrared": "B2u"}, "mean_electronic_permittivity_in_PBEsol": null}, "ground_state": {"method": "r²SCAN+U", "program": "dft", "energy_above_hull_meV_per_atom": 144, "magnetic_order": "antiferromagnetic"}, "notes_on_the_results": {"notes": ["The program's own bound on the numerical error of the Raman tensors, in PBEsol, stayed over a quarter of their largest entry on the meshes that were tried. That happens where the bands are light and the gap is narrow, and here the gap on the k-mesh is about 0.5 eV. So the lines' areas, the permittivity and any longitudinal frequency are unsettled, and nothing that rests on them counts as a value.", "Its lines under 50 cm⁻¹ aren't counted among the strongest, in the shares or in the efficiencies. They lie close to the laser's own line, and their areas go nearly as the inverse square of an unsure frequency. As calculated, and in percent of the strongest line above 50 cm⁻¹, the area is 18 at 25 cm⁻¹.", "By the unsettled areas, the line of largest area above 50 cm⁻¹, at 232 cm⁻¹ and of symmetry A1g, has an efficiency of 24986 × 10⁻⁹ per cm and steradian, and 60% of the area of all the lines above 50 cm⁻¹. Together, they have 41755 × 10⁻⁹ per cm and steradian.", "The line at 518 cm⁻¹ is 66% as strong as the strongest, so the calculation's error could make them change places.", "In the vibration at 232 cm⁻¹, with the largest move of an atom taken as 0.1 Å, the first-order changes of length include 0.00 to +0.02 Å for Ni–O (1.90 to 2.15 Å long, and changing most at 2.15) and −0.06 to +0.08 Å for Gd–O (2.19 to 2.49 Å long, and changing most at 2.19).", "For the three strongest lines above 50 cm⁻¹ by the unsettled areas, the sites with at least 15% of the kinetic energy are: Gd (100%) in the A1g line at 232 cm⁻¹; O2 (100%) in the A1g line at 518 cm⁻¹; O2 (92%) in the Eg line at 242 cm⁻¹. An element's sites are numbered in the structure's order.", "The Raman tensors hadn't settled with the k-points and the real-space grids. The DFT code bounds their error by 100% of the largest entry, and a strength goes as their square.", "With a least direct gap of only 0.37 eV in PBEsol, the Raman strengths are rough, and in our test a gap of 1.2 eV gave ZnO the wrong strongest line. They grow fast as a gap narrows, so any error in the gap shows in them, and a laser of 2.33 eV that is near the real gap, or above it, gives other strengths, by resonance.", "The lowest frequency is too near zero to tell whether the crystal would distort, since for such a vibration a real one under 60 cm⁻¹ can't be told from an imaginary one.", "An imaginary mode, Eu at 54i cm⁻¹, isn't Raman-active, and so isn't among the lines.", "Its harmonic spectrum, by frozen waves, has a mode of 183i cm⁻¹ at q = (1/2, 1/2, 0), so the crystal may distort at 0 K, and all of this is for the undistorted structure.", "The remaining notes are on the crystal's structure and ground state.", "Another structure of this formula, one built by analogy in space group Cmce, lies 51 meV per atom below the crystal."]}, "run_times": {"this_property": ["r²SCAN+U finite-difference Γ-point phonons with their ground state (14 atoms, 96 k-points, spin-polarised): 8.3 min on 16 vCPUs (AMD EPYC).", "PBEsol single point, 3 runs (14 atoms, spin-polarised): from 11 s (75 k-points) to 20 s (300 k-points) on 4 vCPUs (AMD EPYC), summing to 42 s.", "PBEsol DFPT Raman tensors and χ⁽²⁾ with their ground state, 2 runs (14 atoms, 1,200-point k-mesh for the field's response in a reduced basis, spin-polarised): 2.2 h (6×6×6 k-mesh) and 2.5 h (5×5×5 k-mesh) on 32 vCPUs (AMD EPYC).", "PBEsol single point with band energies, 2 runs (14 atoms, 300 k-points, spin-polarised): 16 s (bands at 39 k-points) and 21 s (bands at 134 k-points) on 16 vCPUs (AMD EPYC).", "Together these used 150 vCPU-hours."]}}